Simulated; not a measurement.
{"defect": "a dangling bond on Si, backed by three Si", "passivant": "H", "place": "0.9 Å into the Si from interface 2, Si(001) under SiO₂", "stack": "SiO₂ on Si(001) (model 3)", "series": ["one dangling bond's passivants (at H110, a dangling bond on Si, backed by three Si) in a stack of SiO₂ on Si(001) (model 3), by the passivant", "H on the dangling bonds in a stack of SiO₂ on Si(001) (model 3)", "H, at the dangling bond that H110 leaves in a stack of SiO₂ on Si(001) (model 3), and in stacks of the same bonding, by the channel's share of Ge"], "model": "The clean cell has 208 atoms and is 10.9 × 10.9 Å in the plane. It repeats 18 Å of Si and 12 Å of amorphous SiO₂, with no vacuum. In the plane the Si has r²SCAN's lattice constant (a = 5.444 Å). The film is one small, fully bonded network of about 2.2 g/cm³, which stands in for the glass. The channel's atoms with one, two and three bonds to O number 2, 5 and 2 at interface 1, and 2, 5 and 0 at interface 2. The cell is one of 48 networks that were annealed by switching bonds under a model of springs, with six H atoms on chosen sorts of site. The learned potential PET-MAD relaxed the lowest, and r²SCAN chose among eight for a low energy, a clean gap, a small field in the channel and a usual density. The cell was aged until 47 anneals and pushes with PET-MAD proposed nothing that r²SCAN put 0.01 eV lower. r²SCAN then relaxed its atoms and its period. A real interface has many local structures, and this is only one. The disorder of so small a cell leaves a built-in field of about 0.5 V/nm in the film, in HSE06, which shifts its levels with depth.", "method": "Plane-wave PAW DFT in our DFT code, with waves that fade out about a cutoff of 510 eV and end at 561, the one k-point (¼, ¼, ¼) and 0.01 eV of Gaussian smearing. The meta-GGA r²SCAN and the screened hybrid HSE06 each relaxed all the atoms, at a fixed lattice. The learned potential PET-MAD, which knows no charge, relaxed 12 starts of the bare defect and 13 with the passivant, and proposed their forms. Rough neutral single points, and then the relaxed states' orbitals, suggested which charges could be stable with the Fermi level between about -1.6 and 2.7 eV on HSE06's scale below. No charge past ±4 was tried, nor past ±2 in a cell that differs from the clean one only by an O atom or an added H. r²SCAN relaxed the likeliest forms, and any that were built by rule, with the charge +1, 0 or −1 when bare and 0 with the passivant. In each charge that the passivated one held, it also relaxed any new form among the lowest two that another learned potential found from those forms and 32 or more distortions. HSE06 relaxed the lowest of them, and further starts. Each charge's lowest state was then solved again with a free spin and a search for lower electronic states. A charge counts only if it stays at the defect, and its periodic images are removed by this study's own solution of Komsa and Pasquarello's model for layered dielectrics. The single points are only of the charges that HSE06 holds. So small a cell can't show a shallow level. A layer's band edges are calculated apart, in the same functional on a k-mesh, and lined up by the potential at its inner atoms. They are the bulk material's, and lack a thin layer's confinement, though a monolayer's are those of the lone sheet. A crystal's have r²SCAN's shift from spin–orbit coupling, which nothing else has, and a glass's lie in the tails of its bands. No energy has vibrations or temperature.", "known_errors": "Against 10 measured activation energies of H₂'s reaction with dangling bonds and of the H's loss, with zero-point terms, HSE06 was 0.35 eV off on average (16% of their size). That missed our marks, but beat predicting no change between like cases. The others' mean misses were: HISS 0.36 eV (17%), r²SCAN 0.39 eV (18%). At the Si and Ge of a channel, its barriers counted from H₂ in the gas were on average 0.33 eV too low (21%), and its energies to free an H atom 0.48 eV too high (18%). Some of the measured barriers count from H₂ dissolved in the oxide, which could move that first error by 0.1 eV (6%) either way. Those are all in Si, SiGe, SiC or SiO₂, and no other material's, passivant's or step's energy was checked. r²SCAN's anharmonic X–H stretches were on average 2.6% from 12 measured ones, some of them on free surfaces. That failed our check, as it did no better between like cases than predicting no change. Against 10 measured levels of dangling bonds at Si and SiC under SiO₂, HSE06 was 0.58 eV off on average (28% of the gap). That failed our check, as it did no better between like cases than predicting no change. On Si its +1/0 levels were on average 0.31 eV too low (28%), and its 0/−1 levels 0.13 eV too high (12%). On SiC those of a C adatom over a second-layer C, which may not be the measured centre, were 2.01 eV too high (62%). Against 46 measured levels of main-group defects in bulk crystals, placed in the middle of such stacks' channels, HSE06 gave a value for 43, and was 0.13 eV off on average (7% of the gap). That missed our marks, but beat predicting no change between like cases. Against 24 measured levels of transition metals placed likewise, HSE06 was 0.18 eV off on average (13% of the gap). That passed our check. Against 9 measured levels in insulators, which are less surely assigned, HSE06 gave a value for 7, and was 0.54 eV off on average (8% of the insulator's calculated gap), mostly too low. That missed our marks, but beat predicting no change between like cases. Against 36 measured valence offsets at insulators, HSE06 was 0.73 eV off on average (36% of their size), mostly too low. That missed our marks, but beat predicting no change between like cases. HSE06's isotropic hyperfine couplings were a median of 22% from 9 measured ones. That missed our marks, but beat predicting no change between like cases. This stack's HSE06 barrier for holes from Si into amorphous SiO₂, as a mean over its interfaces, is 0.69 eV (15%) under the median of 4 laboratories' measurements. This stack's HSE06 barrier for electrons from the valence edge of Si into amorphous SiO₂, as a mean over its interfaces, is 0.55 eV (13%) under the median of 2 laboratories' measurements. A 4×4 k-mesh moved r²SCAN's formation energies of seven defects by up to 0.03 eV (about 1%) in a stack on Si that is 12 Å wide, and a Si vacancy's by 0.18 eV (about 5%) in one of 11 Å. The search for forms had one round unless the method says two, and it can miss a lower one, above all in a glass. After one round, a harder search put some charge over 0.1 eV lower in r²SCAN in 18 of 70 random defects, by 0.55 eV on average (19% of those formation energies) and up to 1.3. After two, a third round did so in 8 of 50 others, by 0.47 eV on average (23% of those formation energies) and up to 1.0. A state with fewer than two unpaired electrons had our DFT code's light search for lower electronic states, and its standard one lowered none of 180 such states. In 139 defects, VASP's r²SCAN levels on the same structures differed by 0.02 eV on average (0.8% of the first layer's HSE06 gap). In 73 cases drawn at random, a wider search from another seed found a passivated form over 0.1 eV lower in r²SCAN for 21, by up to 3.44 eV (74% of its binding energy). In 69 cases, VASP's r²SCAN binding energy on the same structures differed by 0.03 eV on average (0.5%).", "notes": ["The passivated site is the clean stack's own, which was built round this H.", "In each charge the search preferred forms in which the passivant stays as a cap on that atom. One with other bonds can be lower.", "The lone interstitial: In HSE06's charge +1 it brings the new bonds Si55–H209 and Si64–H209. In HSE06's charge −1 it brings the new bond Si64–H209.", "Bare: At a level outside the gap of Si, one of the two charges would in time give its carrier to those bands. It stays at the defect here, since this thin cell's gap is wider or its own atoms hold it.", "With the passivant: No other charge was run, as no form had an orbital at the defect that could take one in that range. This cell can't show a shallow level."], "conventions": "Edges, levels and orbitals count from each functional's own valence edge of Si, where that layer comes nearest to the bare defect, though a lone interstitial inside that layer counts from the edge at its own place. A built-in field makes that edge vary with depth, which moves any energy that changes the charge. A binding energy is what it takes to remove the passivant, and a reaction energy is negative where passivation gives energy off. An energy at an edge or at mid-gap has the Fermi level there in Si, and each defect in its lowest held charge. Atoms keep their numbers in the clean stack, added ones follow those, and z runs across the layers. Each near atom is at its periodic image nearest the defect, so a bond may cross the cell's edge. An IAO charge is an atom's charge in our DFT code's intrinsic atomic orbitals.", "band_edges_eV": {"HSE06": {"Si": {"valence": 0.0, "conduction": 1.13}, "amorphous SiO₂": {"valence": -4.15, "conduction": 3.32}}, "HISS": {"Si": {"valence": 0.0, "conduction": 1.41}, "amorphous SiO₂": {"valence": -4.64, "conduction": 3.9}}, "TASK": {"Si": {"valence": 0.0, "conduction": 1.0}, "amorphous SiO₂": {"valence": -3.91, "conduction": 4.59}}, "r²SCAN": {"Si": {"valence": 0.0, "conduction": 0.76}, "amorphous SiO₂": {"valence": -3.55, "conduction": 2.81}}, "G₀W₀ from HSE06, in the bulk crystal, on HSE06's scale, with no like correction to the defect's levels": {"known_error": "G₀W₀'s edges aren't shown to be better than the hybrids'. It has no vertex terms or vibrations, its gap of Si is 1.41 eV, or 26% over the 1.12 measured at room temperature, and a start from r²SCAN made seven crystals' gaps 6 to 15% narrower.", "Si": {"valence": -0.55, "conduction": 0.86}}}, "binding_energy_eV": {"against a free H atom": {"with both in charge 0": {"HSE06": 3.36, "HISS": 3.43, "r²SCAN": 3.39}, "at the valence edge": {"HSE06": 3.36, "HISS": 3.43, "r²SCAN": 3.39}, "at mid-gap": {"HSE06": 3.36, "HISS": 3.43, "r²SCAN": 3.39}, "at the conduction edge": {"HSE06": 3.17, "HISS": 3.3, "r²SCAN": 3.3}}, "against interstitial H, as found at one place 8.3 Å into the Si": {"at the valence edge, where HSE06 gives that the charge +1": {"HSE06": 1.98, "r²SCAN": 2.12}, "at mid-gap, where HSE06 gives that the charge +1": {"HSE06": 2.54, "r²SCAN": 2.5}, "at the conduction edge, where HSE06 gives that the charge −1": {"HSE06": 2.18, "r²SCAN": 2.36}}}, "reaction_energy_at_mid-gap_eV": {"exchanging atoms with H₂ molecules": {"HSE06": -1.1, "HISS": -1.17, "r²SCAN": -1.05}}, "effect on the gap of Si": {"bare, it has a deep level in the gap; with the passivant, it is neutral across the gap": ["HSE06", "HISS", "r²SCAN"]}, "lowest_held_charges_as_the_Fermi_level_rises_through_that_gap": {"bare": {"HSE06": ["0", "−1"], "HISS": ["0", "−1"], "TASK": ["0", "−1"], "r²SCAN": ["0", "−1"]}, "passivated": {"HSE06": ["0"], "HISS": ["0"], "r²SCAN": ["0"]}}, "charge_transition_levels_eV": {"bare": {"+1/0": {"HSE06": -0.12, "HISS": -0.02, "TASK": -0.42, "r²SCAN": -0.3}, "0/−1": {"HSE06": 0.94, "HISS": 1.28, "TASK": 0.77, "r²SCAN": 0.67}}, "passivated": "No deep level was found."}, "agreement_of_the_functionals": {"spread_of_the_binding_energy_at_mid-gap": "0.07 eV, or 2% of HSE06's binding energy", "all_give_the_reaction_with_the_elements_one_sign": true, "all_give_one_effect_on_the_gap": true}, "bare_at_mid-gap_in_HSE06": [{"charge": "0", "net_spin_moment_mu_B": 1, "atoms": [{"atom": "Si7", "bonds_angstrom": {"Si15": 2.347, "Si16": 2.352, "Si8": 2.406}, "bond_angles_degrees": [109.4, 110.2, 110.2], "iao_charge": -0.02, "iao_charge_in_the_clean_stack": 0.1}], "largest_move_of_a_host_atom_angstrom": {"within 5 Å": 0.09, "beyond": 0.06}, "hirshfeld_spins": {"Si7": 0.57}, "hyperfine_couplings_MHz": [{"atom": "Si7", "isotope": "Si-29", "isotropic": -279.4, "principal_values": [-419.2, -210.7, -208.3]}, {"atom": "Si23", "isotope": "Si-29", "isotropic": -45.8, "principal_values": [-49.8, -44.6, -43.0]}, {"atom": "Si24", "isotope": "Si-29", "isotropic": -40.7, "principal_values": [-44.5, -39.6, -38.0]}, {"atom": "Si8", "isotope": "Si-29", "isotropic": -12.8, "principal_values": [-23.3, -8.7, -6.3]}], "localised_orbitals": [{"eV": -0.31, "spin": "up", "filling": 1.0, "share_on_the_near_atoms": 0.57, "largest_shares": {"Si7": 0.3}}, {"eV": 1.17, "spin": "down", "filling": 0.0, "share_on_the_near_atoms": 0.67, "largest_shares": {"Si7": 0.34, "Si8": 0.06}}], "included_correction_for_periodic_images_eV": 0.0}], "passivated_in_HSE06": [{"charge": "0", "net_spin_moment_mu_B": 0, "atoms": [{"atom": "Si7", "bonds_angstrom": {"H110": 1.479, "Si15": 2.362, "Si16": 2.375, "Si8": 2.413}, "bond_angles_degrees": [103.9, 108.3, 108.3, 108.4, 112.5, 115.2], "iao_charge": 0.1, "iao_charge_in_the_clean_stack": 0.1}, {"atom": "H110", "bonds_angstrom": {"Si7": 1.479}, "iao_charge": -0.07, "iao_charge_in_the_clean_stack": -0.07}], "distances_across_the_defect_angstrom": {"Si7–H110": 1.48}, "largest_move_of_a_host_atom_angstrom": {"within 5 Å": 0.0, "beyond": 0.0}, "included_correction_for_periodic_images_eV": 0.0, "near_atoms_angstrom": {"Si7": [0.14, 0.12, 0.72], "H110": [-0.14, -0.12, -0.72], "Si8": [1.83, 1.85, 0.68], "Si15": [-1.74, 0.95, 1.88], "Si16": [1.0, -1.74, 1.91], "O175": [-2.08, -2.07, -0.38], "O186": [-0.25, -2.05, -2.27], "O185": [2.07, 2.32, -0.89], "Si128": [-1.83, -1.98, -1.99], "O167": [-2.47, -0.6, -2.55], "O146": [2.34, -1.4, -2.39], "O170": [-0.93, 2.75, -2.66], "O161": [-2.75, 2.77, -0.77], "Si116": [1.12, -2.23, -3.1], "Si23": [-0.48, 2.31, 3.34], "Si24": [2.4, -0.47, 3.31], "Si11": [3.66, 0.95, 1.9], "Si14": [0.98, 3.59, 2.03], "O159": [0.09, 0.95, -4.44]}}], "hydrogen's_vibrations_in_r²SCAN": {"charge": "0", "stretches_with_only_that_bond's_atoms_moving_per_cm": [{"bond": "Si7–H110", "length_angstrom": 1.481, "with_H": {"harmonic": 2237, "anharmonic_fundamental": 2173}, "with_D": {"harmonic": 1610, "anharmonic_fundamental": 1576}}], "harmonic_modes_of_its_H_with_all_other_atoms_held_per_cm": [571, 659, 2204], "their_zero_point_energy_eV": {"H": 0.213, "D": 0.151}}, "run_times": ["r²SCAN relaxation in our DFT code, 41 runs (207 to 209 atoms): 37 to 818 s each on 16 vCPUs (AMD EPYC, Intel Xeon).", "search of the defect's forms with the learned potential PET-MAD, 4 runs (207 to 209 atoms): 130 to 242 s each on 16 vCPUs (AMD EPYC, Intel Xeon).", "r²SCAN single point with a search for lower states in our DFT code, 8 runs (207 to 209 atoms): 67 to 303 s each on 16 vCPUs (AMD EPYC, Intel Xeon).", "r²SCAN rough single points on the proposed forms in our DFT code, 8 runs (207 to 209 atoms): 33 to 121 s each on 16 vCPUs (AMD EPYC, Intel Xeon).", "HSE06 relaxation in our DFT code, 2 runs (208 atoms): 17 to 18 s each on one H200.", "HSE06 single point with a search for lower states in our DFT code, 4 runs (207 to 208 atoms): 25 to 32 s each on one H200.", "HSE06 relaxation in our DFT code, 7 runs (207 to 209 atoms): 141 to 896 s each on 16 vCPUs (AMD EPYC, Intel Xeon, Intel Xeon 6975P-C, Intel Xeon Platinum 8488C).", "HSE06 single point with a search for lower states in our DFT code (207 atoms): 29 s on one H100.", "HISS single point with a search for lower states in our DFT code (207 atoms): 46 s on one H100.", "HISS single point with a search for lower states in our DFT code, 4 runs (207 to 208 atoms): 41 to 60 s each on one H200.", "TASK single point with a search for lower states in our DFT code, 4 runs (207 to 208 atoms): 72 to 147 s each on 16 vCPUs (AMD EPYC).", "relaxations with a learned potential, and not DFT, 7 runs (208 to 209 atoms): 4 to 12 s each on one shared H100.", "r²SCAN displacements of hydrogen in our DFT code (208 atoms): 193 s on 16 vCPUs (AMD EPYC).", "HSE06 single point with a search for lower states in our DFT code, 3 runs (209 atoms): 700 to 925 s each on 16 vCPUs (AMD EPYC)."]}